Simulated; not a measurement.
{"formula": "K3CrO4", "space_group": "Fmm2", "property": "shifts of the vibrations at Γ with pressure", "method": {"name": "harmonic modes at Γ, from force constants by displacements in r²SCAN+U, in cells with 2% less and more volume, with the shape and atoms relaxed, in the same magnetic order", "program": "The DFT code, with our own scripts for the modes and their slopes", "known_error": "We haven't tested a magnet's slopes against measurement, but in 14 insulators without moments, half of 62 measured slopes, all under 10 cm⁻¹ per GPa, were met within 0.4."}, "notes": ["A Grüneisen parameter is −d ln ν/d ln V, and a slope is that times the frequency over the bulk modulus, both at zero pressure and 0 K.", "In our tests, two codes' Grüneisen parameters differed by up to 0.15 for lines above 170 cm⁻¹, and mostly by up to 0.4 for those from 90 to 150, and none under 90 was compared. For a line near 90 cm⁻¹ that pressure softens fast, they were −5.9 and −4.4.", "Polar modes are taken at their transverse frequencies.", "The remaining notes are on the crystal's structure and ground state.", "r²SCAN+U can choose the wrong magnetic order, or give one to a crystal that really has none."], "caution": "The crystal's structure or ground state is in some doubt; see the notes after the results.", "values": {"highest_mode_slope_cm-1_per_GPa": 4.3, "highest_mode_gruneisen_parameter": 0.18, "least_gruneisen_parameter_of_modes_from_50_cm-1": 0.16, "modes": [{"frequency_cm-1": 73, "symmetry": "B2", "allowed_in": "Raman and infrared", "gruneisen_parameter": 2.4, "slope_cm-1_per_GPa": 5.1, "kinetic_energy_and_motion": "K 72%, O 18%"}, {"frequency_cm-1": 89, "symmetry": "A1", "allowed_in": "Raman and infrared", "gruneisen_parameter": 1.6, "slope_cm-1_per_GPa": 4.0, "kinetic_energy_and_motion": "K 81%"}, {"frequency_cm-1": 118, "symmetry": "B1", "allowed_in": "Raman and infrared", "gruneisen_parameter": 0.7, "slope_cm-1_per_GPa": 2.3, "kinetic_energy_and_motion": "K 64%, O 36%"}, {"frequency_cm-1": 130, "symmetry": "B1", "allowed_in": "Raman and infrared", "gruneisen_parameter": 2.9, "slope_cm-1_per_GPa": 11.2, "kinetic_energy_and_motion": "K 66%, O 21%"}, {"frequency_cm-1": 139, "symmetry": "B2", "allowed_in": "Raman and infrared", "gruneisen_parameter": 3.3, "slope_cm-1_per_GPa": 13.4, "kinetic_energy_and_motion": "K 77%, O 23%"}, {"frequency_cm-1": 141, "symmetry": "A2", "allowed_in": "Raman", "gruneisen_parameter": 1.1, "slope_cm-1_per_GPa": 4.7, "kinetic_energy_and_motion": "K 98%"}, {"frequency_cm-1": 153, "symmetry": "A1", "allowed_in": "Raman and infrared", "gruneisen_parameter": 4.3, "slope_cm-1_per_GPa": 19.3, "kinetic_energy_and_motion": "K 67%, O 25%"}, {"frequency_cm-1": 159, "symmetry": "B2", "allowed_in": "Raman and infrared", "gruneisen_parameter": 1.0, "slope_cm-1_per_GPa": 4.5, "kinetic_energy_and_motion": "K 50%, O 49%"}, {"frequency_cm-1": 170, "symmetry": "B1", "allowed_in": "Raman and infrared", "gruneisen_parameter": 2.43, "slope_cm-1_per_GPa": 12.1, "kinetic_energy_and_motion": "K 47%, O 45%"}, {"frequency_cm-1": 196, "symmetry": "B1", "allowed_in": "Raman and infrared", "gruneisen_parameter": 2.48, "slope_cm-1_per_GPa": 14.2, "kinetic_energy_and_motion": "K 72%, O 26%"}, {"frequency_cm-1": 230, "symmetry": "A2", "allowed_in": "Raman", "gruneisen_parameter": 1.4, "slope_cm-1_per_GPa": 9.4, "kinetic_energy_and_motion": "O 98%; turns CrO₄ groups"}, {"frequency_cm-1": 250, "symmetry": "B2", "allowed_in": "Raman and infrared", "gruneisen_parameter": 1.53, "slope_cm-1_per_GPa": 11.2, "kinetic_energy_and_motion": "K 50%, O 35%, Cr 15%"}, {"frequency_cm-1": 290, "symmetry": "A1", "allowed_in": "Raman and infrared", "gruneisen_parameter": 0.75, "slope_cm-1_per_GPa": 6.4, "kinetic_energy_and_motion": "O 98%; bends CrO₄ groups"}, {"frequency_cm-1": 308, "symmetry": "A2", "allowed_in": "Raman", "gruneisen_parameter": 0.54, "slope_cm-1_per_GPa": 4.8, "kinetic_energy_and_motion": "O 100%; bends CrO₄ groups"}, {"frequency_cm-1": 326, "symmetry": "A1", "allowed_in": "Raman and infrared", "gruneisen_parameter": 0.36, "slope_cm-1_per_GPa": 3.5, "kinetic_energy_and_motion": "O 65%, Cr 34%; bends CrO₄ groups"}, {"frequency_cm-1": 376, "symmetry": "B1", "allowed_in": "Raman and infrared", "gruneisen_parameter": 0.29, "slope_cm-1_per_GPa": 3.2, "kinetic_energy_and_motion": "O 77%, Cr 22%; bends CrO₄ groups"}, {"frequency_cm-1": 399, "symmetry": "B2", "allowed_in": "Raman and infrared", "gruneisen_parameter": 0.33, "slope_cm-1_per_GPa": 3.8, "kinetic_energy_and_motion": "O 84%, Cr 16%; bends CrO₄ groups"}, {"frequency_cm-1": 713, "symmetry": "A1", "allowed_in": "Raman and infrared", "gruneisen_parameter": 0.25, "slope_cm-1_per_GPa": 5.2, "kinetic_energy_and_motion": "O 76%, Cr 24%; stretches Cr–O antisymmetrically"}, {"frequency_cm-1": 773, "symmetry": "B2", "allowed_in": "Raman and infrared", "gruneisen_parameter": 0.16, "slope_cm-1_per_GPa": 3.7, "kinetic_energy_and_motion": "O 63%, Cr 37%; stretches Cr–O antisymmetrically"}, {"frequency_cm-1": 801, "symmetry": "B1", "allowed_in": "Raman and infrared", "gruneisen_parameter": 0.21, "slope_cm-1_per_GPa": 5.0, "kinetic_energy_and_motion": "O 68%, Cr 32%; stretches Cr–O antisymmetrically"}, {"frequency_cm-1": 809, "symmetry": "A1", "allowed_in": "Raman and infrared", "gruneisen_parameter": 0.18, "slope_cm-1_per_GPa": 4.3, "kinetic_energy_and_motion": "O 98%; stretches Cr–O symmetrically"}], "bulk_modulus_GPa": 34, "percent_change_of_axes_for_1_percent_of_volume": {"a": 0.35, "b": 0.15, "c": 0.5}}, "structure": {"cell": {"a": 8.024, "b": 10.095, "c": 6.81}, "sites": [["K", "4a", 0, 0, 0], ["K", "8b", 0.25, 0.25, 0.156], ["Cr", "4a", 0, 0, 0.4997], ["O", "8c", 0, 0.1479, 0.3751], ["O", "8d", 0.1714, 0, 0.6464]], "relaxed_in": "r²SCAN+U (U = 1 eV on Cr)", "starting_structure": "a calculated one from the Materials Project"}, "ground_state": {"method": "r²SCAN+U", "program": "dft", "energy_above_hull_meV_per_atom": 43, "magnetic_order": "antiferromagnetic", "kind_of_order_is_decided_in_this_method": false}, "notes_on_the_results": {"notes": ["A separate calculation of its harmonic spectrum, by frozen waves, found no imaginary mode at its own wavevectors.", "The remaining notes are on the crystal's structure and ground state.", "The crystal's relaxation began in space group I-42m with 8 atoms in the primitive cell, and didn't keep that symmetry.", "The crystal lies 43 meV per atom above another structure of this formula, one from Alexandria in space group Pnma.", "The magnetic order is undecided, since the lowest states are too close to rank with confidence.", "The pattern of the opposed spins is in doubt, since the order that was lowest in rougher runs seems to lack a change of structure by which the ground state gained. The gap depends on the order: in r²SCAN+U and on the same k-points, another state, with a net moment of 1.0 μB per formula unit, has a gap that is 0.24 eV narrower.", "In our tests on oxides of tetravalent or pentavalent Cr, so narrow a gap in r²SCAN with a U was typically a quarter of HSE06's. So it may be several times too narrow, though the only one that we could set against measurement was too wide."]}, "run_times": {"this_property": ["r²SCAN+U relaxation in a fixed cell, 8 runs (16 atoms, 144 k-points, spin-polarised): from 21 s (1 step) to 37 s (5 steps) on 16 vCPUs (AMD EPYC), summing to 3.9 min.", "r²SCAN+U finite-difference Γ-point phonons with their ground state, 3 runs (16 atoms, 96 k-points, spin-polarised): 5.6 to 10 min each on 16 vCPUs (Intel Xeon), summing to 24 min.", "Together these used 7.5 vCPU-hours."]}}